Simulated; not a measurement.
{"formula": "TlOsO4", "space_group": "I4_1/a", "property": "Mössbauer parameters", "of": {"nucleus": "189Os"}, "method": {"name": "r²SCAN", "program": "dft", "known_error": "These runs use the DFT code's usual PAW data, as the ground state did."}, "notes": ["The parameters are for atoms at rest. Velocities are for the γ ray of 36.2 keV. The coupling is eQVzz, for the ground level's tabulated quadrupole moment Q of +860 mb (Stone, IAEA, INDC(NDS)-0833, 2021).", "The hyperfine field rests on the calculated magnetic order, leaves out its orbital and dipolar parts, which can be as large, and isn't given as a value. It has hardly been tested at this nucleus, and may be several times off.", "The isomer shift is against a source of ¹⁸⁹Ir, from the density at the nucleus by a straight line that is fitted to the measured shifts of 5 sites. So few sites, none of them in an alloy, make the known error itself unsure, and three of them are complex ions, which we calculated in salts of our own choice. We haven't compared this nucleus's calculated couplings with measured ones.", "Spin–orbit coupling is left out, which can move the gradients at and beside Tl and Os. In our tests it moved some heavy elements' by next to nothing, and Bi's in Bi₂Se₃ by over half.", "The gradients are those of the magnetic state, whose order, uneven filling of the orbitals or slight distortion can give a site a gradient or an asymmetry that the structure's symmetry forbids.", "The gradient at Os depends on how its open d shell is filled, which spin–orbit coupling, left out here, can change. In our tests on four salts of Fe with nearly degenerate d orbitals, the splittings were mostly 1.6 to 3 times too large.", "The remaining notes are on the crystal's structure and ground state.", "Without a U, r²SCAN can turn an insulating oxide or halide with moments into a metal.", "r²SCAN can give a metal moments that are too large, or that the real one lacks, and can choose the wrong order."], "caution": "The crystal's structure or ground state is in some doubt; see the notes after the results.", "structure": {"origin_choice": 2, "cell": {"a": 5.859, "c": 12.629}, "sites": [["Tl", "4a", 0, 0.25, 0.125], ["Os", "4b", 0, 0.25, 0.625], ["O", "16f", 0.13, 0.0313, 0.6966]], "relaxed_in": "r²SCAN", "starting_structure": "a calculated one, made by putting other elements into a structure from the Materials Project or the Crystallography Open Database and relaxing it with the learned potential PET-OMat"}, "values": {"sites": {"Os": {"isomer_shift_mm_per_s": -2.61, "quadrupole_coupling_mm_per_s": -8.98, "Vzz_1e21_V_per_m2": -12.6, "asymmetry": 0, "Vzz_axis": "along c", "contact_hyperfine_field_T": null}}}, "ground_state": {"method": "r²SCAN", "program": "dft", "energy_above_hull_meV_per_atom": 30, "magnetic_order": "antiferromagnetic"}, "notes_on_the_results": {"notes": ["At Os the calculation gives a contact hyperfine field of size 3.1 T.", "By Löwdin's projections in the DFT code, Os's d orbitals hold 5.54 electrons, and dxy + dx²−y² − (dxz + dyz)/2 − dz² is −0.35, with z along the axis of Vzz. These counts move charge from anions to cations, so they compare only between sites with like neighbours, and to about 0.03 electron. A positive imbalance makes Vzz more positive, but uneven p orbitals, which aren't counted, often outweigh it.", "The remaining notes are on the crystal's structure and ground state.", "The Os ions lie on a symmetry axis and, by a rough count from the net moment, may have their d level partly filled, and no run started from a Jahn–Teller distortion that alternates from ion to ion. So r²SCAN could have missed a gap that needs such a distortion, or an order of the orbitals or charges."]}, "run_times": {"this_property": ["r²SCAN single point with electric field gradients (12 atoms, 864 k-points, spin-polarised): 39 s on 16 vCPUs (Intel Xeon).", "r²SCAN single point with electric field gradients on a coarser k-mesh as a check (12 atoms, 432 k-points, spin-polarised): 1.8 min on 4 vCPUs (Intel Xeon).", "r²SCAN single point (12 atoms, 432 k-points, spin-polarised): 56 s on 16 vCPUs (Intel Xeon).", "Together these used 33 vCPU-minutes."]}}